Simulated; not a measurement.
{"formula": "SnHPO3", "space_group": "Cc", "property": "lattice thermal conductivity", "of": {"temperature_K": 600}, "method": {"name": "the phonons' Boltzmann equation with three-phonon, four-phonon and isotope scattering, and wave-like tunnelling between branches, on forces from r²SCAN+rVV10", "program": "The DFT code, phono3py 4.13 and FourPhonon 1.3, with our own scripts for the force constants", "known_error": "In our tests near 300 K, some in PBEsol, crystals that were too anharmonic for this method or had imaginary modes came out at 0.3 to 4 times the measured value."}, "notes": ["An element's sites are numbered in the order in which the structure lists them.", "Wavevectors q are in the reciprocal axes of the conventional cell.", "The values leave out spin–orbit coupling.", "The remaining notes are on the crystal's structure and ground state.", "The gap in r²SCAN+rVV10 is typically 20 to 30% too narrow, by our tests."], "caution": "Some of these results are doubtful; see the notes after them.", "values": {"conductivity_W_per_m_K": null}, "structure": {"cell": {"a": 7.053, "b": 12.112, "c": 4.649, "beta": 122.48}, "sites": [["Sn", "4a", 0, 0.1333, 0], ["H", "4a", 0.055, 0.44, 0.5662], ["P", "4a", 0.3983, 0.1381, 0.8413], ["O", "4a", 0.0363, 0.2803, 0.2772], ["O", "4a", 0.2231, 0.0745, 0.5239], ["O", "4a", 0.2953, 0.1937, 0.0248]], "relaxed_in": "r²SCAN+rVV10", "starting_structure": "a measured one from the Crystallography Open Database"}, "ground_state": {"method": "r²SCAN+rVV10", "program": "dft", "energy_above_hull_meV_per_atom": 6, "magnetic_order": "none"}, "notes_on_the_results": {"notes": ["The conductivity isn't settled, since at 600 K the calculated widths of its phonons are on average 8.2% of their frequencies, and we trust this perturbation theory only up to 8%. Without four-phonon scattering, whose calculated rates are unsure once they are so high, the mean width would be 4.6%. The fitted force constants give no imaginary phonon.", "Much of the heat would pass by tunnelling between modes, which this method overestimates in a crystal of weakly bound layers, chains or molecules. The solution itself came to 1.02 W/(m K), as a mean over directions. That and the figures below may be far off, and count as no values. In our tests, crystals that were too anharmonic mostly came out at 0.4 to 0.9 times their measured conductivities, but CuI at 4 times. The force constants were fitted to the forces in 142 randomly displaced supercells, with Born charges found by perturbation theory with r²SCAN.", "By direction, the solution came to 1.21 W/(m K) along a, 0.84 along b and 1.34 along c, and its principal values are 0.80, 0.84 and 1.42. The lowest lies 22° from the normal to b and c. The lowest isn't settled, since much of it is tunnelling between modes, which this method overestimates across weakly bound layers or chains.", "The heat capacity is 2.42 MJ/(m³ K). In displacements as large as classical thermal motion's, the cubic forces are 21% of the harmonic ones. The strongest bonds set that figure, which says little of a loosely held atom. Over all the modes, most of which carry little heat, the phonons' widths are on average 8.2% of their frequencies, and would be 4.6% without four-phonon scattering. Four-phonon collisions make 35% of the scattering of those that carry the heat.", "Half of the heat is carried by phonons below 37 cm⁻¹, and nine tenths below 97, in a spectrum that reaches 2456 and whose widest gap runs from 1150 to 2448. Half is carried by free paths of over 12 nm, in modes that hold 0.41% of the heat capacity. Half is carried by phonons that are faster than 2.1 km/s, and half by those that live longer than 4.0 ps. These medians follow whichever modes still carry the heat, so more scattering can raise them.", "By frequency, in steps of 50 cm⁻¹ from zero, the shares of the heat are 68, 22, 1, 2, 1 and 1%, with 4% above 300. By branch, counted from the lowest at each wavevector, the first 6 carry 19, 21, 43, 4, 2 and 1%, and the other 30 together 10%.", "These are the 8 modes with the largest shares of the heat on this mesh of 770 wavevectors, each with its number of equivalent wavevectors, its frequency, speed and lifetime, and their joint share: branch 3 at q = (1/7, 0, −1/11), ×2, 37 cm⁻¹, 4.7 km/s, 11 ps, 4.9%; branch 3 at q = (0, 0, 1/11), ×2, 30 cm⁻¹, 4.2 km/s, 12 ps, 4.4%; branch 3 at q = (1/7, 0, 0), ×2, 28 cm⁻¹, 4.3 km/s, 11 ps, 4.3%; branch 3 at q = (1/7, 1/5, −1/11), ×4, 41 cm⁻¹, 4.3 km/s, 6.5 ps, 3.9%; branch 3 at q = (0, 1/5, 1/11), ×4, 35 cm⁻¹, 3.8 km/s, 6.6 ps, 3.0%; branch 3 at q = (1/7, 1/5, 0), ×4, 33 cm⁻¹, 3.6 km/s, 6.5 ps, 2.8%; branch 3 at q = (0, 1/5, 0), ×2, 17 cm⁻¹, 3.0 km/s, 19 ps, 2.3%; branch 2 at q = (0, 1/5, 0), ×2, 14 cm⁻¹, 2.5 km/s, 22 ps, 1.9%. The modes nearest Γ also stand for the longer waves that the mesh misses, so their shares, and those of the lowest frequencies, depend on the mesh. The four-phonon rates are sampled at random, so the lifetime and share of a mode that is scattered mostly that way can be far off.", "It would be 39% higher without four-phonon scattering, the same with one isotope of each element, and the same by relaxation times, which treat every collision as resisting the flow. Tunnelling between modes gives 39% of it, or 0.40 W/(m K), which is left out of the shares of the heat above. Our own correction for the longest sound waves, which phono3py's mesh samples poorly, gives 11% of the conductivity. In grains of 100 nm, whose walls scatter every phonon, it is 0.92 W/(m K), or 90% as much. That includes 0.40 W/(m K) of tunnelling, which was calculated again with the walls' scattering added to the modes' widths. Of the heat in those grains, tunnelling aside, half is carried below 41 cm⁻¹ and nine tenths below 161, and the lowest three branches carry 80%. Tunnelling isn't calculated again for the mean values without four-phonon scattering and with one isotope of each element, but is held at 0.40 W/(m K).", "By the fitted force constants, the lowest optical mode at Γ is 76 cm⁻¹, moving the atoms mostly along b, with 73% of its kinetic energy on Sn and 23% on O; and the lowest mode of the waves that double the cell, at q = (1/2, 1/2, 0), is 37 cm⁻¹, with 67% of its kinetic energy on Sn, 21% on O (10% on O2) and 11% on P. Under 40 cm⁻¹ the fit can be off by tens of cm⁻¹, and can hide a weak instability. A mode can be low because its atoms are heavy, so these shares needn't show which atom is held most loosely.", "At 600 K its phonons are strongly damped. Heat then also shifts their frequencies, which is left out, and can change the value by a third or more. Hydrogen's zero-point motion is large, and its effect on the force constants is left out. In our test, r²SCAN gave LiH 1.5 times its measured conductivity, and NaH 3 times a pressed pellet's.", "A separate calculation of its harmonic spectrum, by frozen waves, found no imaginary mode at its own wavevectors."]}, "run_times": {"this_property": ["Drawing of randomly displaced supercells: 2 s on 4 vCPUs (AMD EPYC).", "r²SCAN+rVV10 single point, 104 runs: from 4 s (48 atoms, 2×2×2 k-mesh) to 12 s (60 atoms, 6 k-points) on 16 vCPUs (AMD EPYC), summing to 14 min.", "r²SCAN+rVV10 single point, 42 runs: from 7 s (36 atoms, 4 k-points) to 16 s (36 atoms, 2×2×2 k-mesh) on 4 vCPUs (AMD EPYC), summing to 8.4 min.", "r²SCAN DFPT permittivity and Born charges with their ground state (12 atoms, 60 k-points, further k-points of its own for the field's response): 12 s on 16 vCPUs (AMD EPYC).", "phono3py and FourPhonon, phonon Boltzmann transport with three-phonon scattering and randomly sampled four-phonon processes, after a fit of force constants to given forces (12 atoms, 770 three-phonon q-points): 7.0 min on 16 vCPUs (AMD EPYC).", "Together these used 6.3 vCPU-hours."]}}